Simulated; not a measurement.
{"formula": "Zr3BP", "space_group": "Cmcm", "property": "optical response and colour of a metal", "method": {"name": "r²SCAN", "program": "dft", "known_error": "In our tests on 21 metals, its reflectance near 633 nm missed the measured one by 4 percentage points in the median, but by 19 to 28 in copper, TiN and AuAl₂, and in an earlier test by 38 in VN."}, "notes": ["The spectrum is that of independent particles, without local fields or spin–orbit coupling. The free electrons' damping isn't calculated, but taken as 0.1 eV. The transitions between bands are smeared by 0.1 eV, and their lifetimes, which would smooth peaks and dips, are left out.", "A reflectance is a flat surface's at normal incidence, and the colour is that of its mirror reflection in daylight. They and ε are means over polarisations. The film is free-standing and has that mean ε, and the sunlight is AM1.5G. The sphere is far smaller than the wavelength, and a value for a range is a mean over photon energy.", "The lowest plasmon is taken as the first energy at which ε₁ rises through zero with an ε₂ under 2, or under 5 if that zero is sharp. The strongest peak of energy loss can lie far higher. Over 8 eV ε₁ often grazes zero, so the plasmon can be many eV wide, and another zero could have counted. Its energy hasn't been tested against measurement."], "values": {"unscreened_plasma_energy_of_free_electrons_eV": 3.16, "least_unscreened_plasma_energy_over_polarisations_eV": 2.51, "polarisation_of_plasmon_and_onset": "along a", "lowest_plasmon_eV": 18.24, "interband_onset_eV": null, "reflectance_percent": {"450 nm": 45, "550 nm": 48, "633 nm": 51, "650 nm": 51}, "permittivity_at_633_nm": {"ε1": 5.7, "ε2": 21}, "interband_ε2": {"0.5 eV": 36, "0.75 eV": 28, "1 eV": 22, "1.25 eV": 16, "1.5 eV": 21, "2 eV": 21, "3 eV": 14, "5 eV": 8.9}, "colour_CIELAB": {"L*": 75, "a*": 1, "b*": 4, "C*": 4}, "sunlight_absorbed_by_an_opaque_piece_percent": 50, "daylight_through_a_10_nm_film_percent": 25, "width_of_hyperbolic_range_eV": 0.0, "absorption_of_a_small_sphere_in_water_um2_per_um3": {"400 to 700 nm": 13, "700 to 1350 nm": 5.1}, "mean_interband_ε2_from_800_to_2500_nm": 23}, "structure": {"cell": {"a": 3.576, "b": 10.935, "c": 8.941}, "sites": [["Zr", "4c", 0, 0.0661, 0.25], ["Zr", "8f", 0, 0.3624, 0.0562], ["B", "4a", 0, 0, 0], ["P", "4c", 0, 0.7502, 0.25]], "relaxed_in": "r²SCAN", "starting_structure": "a calculated one from the Open Quantum Materials Database"}, "ground_state": {"method": "r²SCAN", "program": "dft", "energy_above_hull_meV_per_atom": 68, "magnetic_order": "none"}, "notes_on_the_results": {"notes": ["The free electrons' plasma energy is 3.16 eV (4.0 along a, 2.7 along b and 2.5 along c). The plasmon is given for light polarised along a, where the crystal conducts best. That polarisation's ε₁ first rises through zero at 0.98 eV, but with an ε₂ of 16 that is too damped to count as a plasmon. The lowest zero that is sharp, or has little loss, is the plasmon at 18.24 eV.", "Up to 8 eV, the mean ε₂ of the transitions between bands has local peaks of 36 at 0.5 eV and 21 at 1.8 eV. For light polarised along a, the ε₂ of the transitions between bands is already over 1 at 0.3 eV, the lowest energy that is looked at, so no onset is given. A clear window, in which it stays under 1 just above the plasmon, is looked for only where the plasmon lies under 5 eV.", "At 633 nm, depending on the polarisation, it reflects 49% along a, 54% along b and 51% along c, a contrast of 5 points.", "The absorption of a small sphere of it in water has no strong, clear peak between 0.5 and 5 eV, but rises to 48 μm² per μm³ by 5 eV. The sphere's plasmon needs ε₁ near −3.5 and a small ε₂.", "From 3.77 eV to 5.08 eV, ε₁ is negative for one polarisation and positive for another, and that is the widest of several such stretches. But to count as hyperbolic it has to be larger in size than ε₂ in both, and no such range is 0.05 eV wide. Within that stretch it comes nearest at 4.80 eV, where ε is 1.1 + 10i along a, −1.0 + 9.1i along b and 1.4 + 8.4i along c."]}, "run_times": {"this_property": ["r²SCAN single point with independent-particle optics (10 atoms, 384 k-points, 128 bands, k·p interpolation between the k-points): 3.7 min on 4 vCPUs (Intel Xeon)."]}}